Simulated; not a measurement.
{"formula": "PdInIrO6", "space_group": "P-31c", "property": "orbital make-up of the electronic states", "method": {"name": "r²SCAN, with Löwdin's projections of the states", "program": "our DFT code", "known_error": "In our tests on 61 crystals, our DFT code and VASP agreed within 0.05 eV on a centre and 1 point on a share nine times in ten, but another choice of orbitals often changes a share by 10 to 60% of itself, and typically moves a centre by 0.1 eV, or by 0.3 for an early metal's d and 0.7 for a metal's p."}, "notes": ["Our DFT code projects the states on free atoms' orbitals, made orthogonal by Löwdin's method, and our own script averages over energy, so counts and shares are approximate.", "A shell's centre is the mean energy of the middle 80% of its filled states, over all its element's atoms, and its marks are the means around their 10% and 90% points. Its count includes its share of the bonds, so a formally empty shell has one too.", "What a shell has below the lowest energy that is counted, as in the 2s bands of N, O and F, is left out, so its count can be short.", "Energies are from the Fermi level, and states are counted down to −12 eV, or −17 for In 5s. A shell may have gaps between its marks, so its centre is a mean and needn't be a level. Weight in a distant band can pull a mark far out, and the centre too.", "Densities of states are of both spins, and are converged to about 5%, except beside narrow peaks and in dips. Those at the Fermi level are averaged over about 0.1 eV, so beside a steep edge they take in its tail.", "The rest of the states lies in shells that aren't named, such as most elements' outer s, or in no orbital, as between the atoms. Most metals' empty p shells aren't projected on, so their neighbours' counts and shares take in part of that weight.", "These states are calculated without spin–orbit coupling, which would split In 5p and Ir 5d.", "The remaining notes are on the crystal's structure and ground state.", "Without a U, r²SCAN can turn an insulating oxide or halide with moments into a metal.", "The magnetic orders were compared without spin–orbit coupling, which is strong on Ir, and can change which is lowest.", "r²SCAN can give a metal moments that are too large, or that the real one lacks, and can choose the wrong order."], "caution": "Some of these results are doubtful; see the notes after them.", "values": {"filled_shells": {"Pd 4d": {"electrons_per_atom": 7.9, "centre_eV": -4.72, "lower_mark_eV": -7.4, "upper_mark_eV": -1.7}, "In 5s": {"electrons_per_atom": 0.6, "centre_eV": -6.44, "lower_mark_eV": -8.5, "upper_mark_eV": -1.8}, "In 5p": {"electrons_per_atom": 0.7, "centre_eV": -5.25, "lower_mark_eV": -7.6, "upper_mark_eV": -1.7}, "Ir 5d": {"electrons_per_atom": 6.3, "centre_eV": -4.62, "lower_mark_eV": -7.6, "upper_mark_eV": -0.7}, "O 2p": {"electrons_per_atom": 4.8, "centre_eV": -4.32, "lower_mark_eV": -7.4, "upper_mark_eV": -1.5}}, "states_at_the_fermi_level_per_eV_per_atom": 0.26, "mean_states_per_eV_per_atom_in_ranges_from_the_fermi_level": {"−1.5 to 0 eV": 0.39, "−0.3 to 0 eV": 0.12, "0 to 0.3 eV": 0.74, "0 to 1.5 eV": 0.36}, "shares_at_the_fermi_level_percent": {"O 2p": 47, "Ir 5d": 45, "Pd 4d": 5, "In 5p": 1, "the rest": 2}, "states_at_the_fermi_level_per_eV_per_atom_of_its_element": {"Pd 4d": 0.11, "In 5s": 0.008, "In 5p": 0.018, "Ir 5d": 1.04, "O 2p": 0.18}}, "structure": {"cell": {"a": 5.157, "c": 9.037}, "sites": [["Pd", "2c", "1/3", "2/3", 0.25], ["In", "2b", 0, 0, 0], ["Ir", "2d", "2/3", "1/3", 0.25], ["O", "12i", 0.0063, 0.3576, 0.6327]], "relaxed_in": "r²SCAN", "starting_structure": "a calculated one from the Alexandria database"}, "ground_state": {"method": "r²SCAN", "program": "our DFT code", "energy_above_hull_meV_per_atom": 106, "magnetic_order": "antiferromagnetic", "kind_of_order_is_decided_in_this_method": false}, "notes_on_the_results": {"notes": ["Averaged over about 0.1 eV, the curve that gives the ranges' means has 0.483 at its own Fermi level, so the figures at the Fermi level depend much on how the states are smeared and sampled.", "Within 1.5 eV of the Fermi level the density of states, per eV and atom and averaged over about 0.1 eV, is highest (0.89) at +0.10 eV. It stays above half of that from −0.03 to +0.23 eV. Unaveraged, it is under 0.002, as in a gap or a very light band, from about +0.25 to +0.55 eV.", "The remaining notes are on the crystal's structure and ground state.", "The magnetic order is undecided, since the lowest states are too close to rank with confidence.", "The Ir ions lie on a symmetry axis and, by a rough count from the net moment, may have their d level partly filled. Uniform strains that split it led to no clearly lower state, but no run started from a Jahn–Teller distortion that alternates from ion to ion. So r²SCAN could have missed a gap that needs such a distortion, or an order of the orbitals or charges.", "Spin–orbit coupling takes the ground state's density of states at the Fermi level from 0.26 to 0.00 per eV per atom."]}, "run_times": {"this_property": ["Our DFT code, r²SCAN single point with density of states (18 atoms, 256 k-points, 1,800-point k-mesh for the density of states, spin-polarised): 2.7 min on 16 vCPUs (Intel Xeon)."]}}